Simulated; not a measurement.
{"formula": "Mn2CrVTe6", "space_group": "R3", "property": "Bader charges", "method": {"name": "r²SCAN+rVV10, with Bader's analysis of the density", "program": "our DFT code", "known_error": "In our tests on over 100 crystals, our DFT code's and VASP's mean charges of an element differed by 0.01 e in the median, and by about 0.3 e at most, in perchlorates, where our DFT code's match a calculation with all the electrons."}, "notes": ["A Bader charge is not an oxidation state: in a salt it's usually smaller, and in an alloy it also counts how the atoms share the space.", "Our own script averages the atoms' charges, and gives any maximum of the density on a bond between two like atoms of a non-metal or metalloid to those atoms.", "Electrons between the atoms, as in an electride, count as an atom's unless the density has a maximum there.", "The values leave out spin–orbit coupling.", "The remaining notes are on the crystal's structure and ground state.", "r²SCAN+rVV10 can give a metal moments that are too large, or that the real one lacks, and can choose the wrong order."], "structure": {"cell": {"a": 7.004, "c": 17.989}, "sites": [["Mn", "3a", 0, 0, 0], ["Mn", "3a", 0, 0, 0.4996], ["Cr", "3a", 0, 0, 0.1825], ["V", "3a", 0, 0, 0.6811], ["Te", "9b", -0.0004, 0.32, 0.0915], ["Te", "9b", -0.0004, 0.6779, 0.5912]], "relaxed_in": "r²SCAN+rVV10", "starting_structure": "a calculated one from the Alexandria database"}, "values": {"mean_charges_e": {"Mn": 0.93, "Cr": 0.99, "V": 1.12, "Te": -0.66}, "mean_basin_volumes_Å3": {"Mn": 12.7, "Cr": 12.5, "V": 12.4, "Te": 34.1}}, "ground_state": {"method": "r²SCAN+rVV10", "program": "our DFT code", "energy_above_hull_meV_per_atom": 40, "magnetic_order": "ferromagnetic"}, "run_times": {"this_property": ["Our DFT code, r²SCAN+rVV10 single point with Bader charges (10 atoms, 7×7×7 k-mesh, spin-polarised): 64 s on 16 vCPUs (AMD EPYC)."]}}